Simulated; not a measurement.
{"material": "amorphous SiO₂/largely crystalline HfO₂ with an oxide layer of 50% Ga and 50% Sr", "family": "dipole layers between amorphous silica and largely crystalline hafnia", "design": {"dopant": "Sr", "codopant": "Ga", "share": 50}, "added_cations_1e14_per_cm2": {"Ga": 3.63, "Sr": 3.63}, "method": "Learned potentials made this structure. NEP89 quenched the two films, and PET-MAD relaxed them, and then, with every mass set to 25 u, melted the middle of the stack at 5000 K, held it at 3200 K for 4.5 ps, cooled it to 1400 K in 9 ps and then to 100 K, and relaxed it. r²SCAN at 500 eV (PAW, Γ point, dipole correction) then relaxed it for up to 12 steps, towards 0.12 eV/Å. Atoms tagged 0 stayed where the potentials put them, and those tagged 2 moved as one body. The undoped stacks' and crystalline oxides' values were calculated beforehand in the DFT code, with the same PAW files. A threshold shift is the vacuum step of a blank, which is the same stack with a layer of HfO₂, less this stack's.", "check_against_measurements": "This method missed its check: for six elements, differences between mean shifts were 0.32 V off, where 0.25 was allowed and predicting no change gives 0.44. That supports a large change's direction, and not its size. The other quantities are unchecked. No measured shift was compared for Ga. Measured with Sr alone, in other stacks: the most negative of five caps of unknown dose (Kirsch et al., Applied Physics Letters, 2008), whose shifts were 0.25 to 0.6 V in size (Sivasubramani et al., VLSI Symposium 2007).", "limits": "There is no silicon channel, gate metal or fixed charge, and the layer was put at the interface by hand. The potentials have no explicit long-range electrostatics. PET-MAD's energies favour large dipoles more than r²SCAN's do, so it probably exaggerates differences between layers. The slab's free faces can set its gap. The melt's height is fixed by an assumed volume for each oxide, which the added thickness mostly repeats.", "note": "This is one small glass. Its step scatters from glass to glass by 0.6 to 1.2 V, depending on the layer, so only the mean of many is a prediction. A state's shares are as the DFT code divides it among the atoms, and another division would give other shares.", "zero_of_the_shifts": "The blank only adds HfO₂ to HfO₂, which should shift nothing, yet its vacuum step lies 0.26 ± 0.05 V from that of the stack with no layer, for an unknown cause. So the zero of these shifts is unsure by about that much, and those from the blank were mostly more negative than the measured ones.", "threshold_shift_of_all_cells_V": {"mean": -0.615, "standard_error": 0.08, "cells": 128, "mean_from_the_stack_with_no_layer": -0.35}, "r2SCAN": {"vacuum_step_hafnia_less_silica_eV": -0.611, "slab_gap_eV": 3.678, "highest_filled_state_shares": {"O": 0.93, "Si": 0.02, "Hf": 0.0, "Sr": 0.04, "Ga": 0.0}, "lowest_empty_state_shares": {"O": 0.42, "Si": 0.01, "Hf": 0.55, "Sr": 0.0, "Ga": 0.02}, "threshold_shift_V": -1.007, "largest_force_left_eV_per_angstrom": 0.064, "dopants": {"Ga": {"effective_coordination_number": 3.96, "oxygen_bond_angstrom": 1.865, "share_of_its_oxygens_on_Si": 0.5, "share_of_its_oxygens_on_Hf": 0.43}, "Sr": {"effective_coordination_number": 4.97, "oxygen_bond_angstrom": 2.507, "share_of_its_oxygens_on_Si": 0.68, "share_of_its_oxygens_on_Hf": 0.42}}, "Si_O_Si_bridges": 40, "oxygens_on_one_Si": 16, "O_O_bonds": 0}, "structure_from_the_learned_potentials": {"cell_angstrom": [10.5, 10.5, 29.0], "elements": "O O O O O O Si Si O Si Si O Si Si O O O Si O O O O O Si O Si O O O O O O Si O O Si Si Si O Si O O O O Si O O O Si O O Si Si Si O Si O O O Si O Si O O O Si O O O Si O O O Hf O Hf O O Hf O O O O O Hf Hf O O O O O O Hf O Hf O O O O Hf O O O O O O Hf Hf Hf Hf O O Hf O O O Hf Hf O O O Hf O O O Hf Hf Hf O Hf O O O Hf Hf O O Hf O O O O O Hf Sr Sr Ga O O O Ga O Ga O O Sr O O Sr O Ga O", "tags": "010010110101110000001111100001100101110110010101000011100010001111111111211221122212122212112112111122211112121122222122212122222121121112112111111111111111111111", "positions_angstrom": [[6.141, 8.973, 7.419], [8.289, 4.642, 13.036], [9.391, 1.949, 9.178], [10.166, 5.298, 6.372], [0.952, 7.675, 9.906], [6.963, 2.756, 8.531], [9.893, 3.511, 9.369], [8.74, 0.496, 12.856], [1.742, 6.793, 5.6], [4.396, 10.043, 10.697], [8.683, 5.002, 6.979], [9.766, 3.759, 10.958], [6.772, 3.669, 9.98], [2.68, 8.682, 12.834], [5.403, 3.307, 6.573], [3.148, 7.397, 7.777], [1.824, 9.548, 8.102], [3.17, 6.574, 6.373], [3.683, 3.306, 8.551], [4.172, 9.455, 9.168], [5.599, 9.057, 11.321], [8.854, 0.187, 11.239], [6.81, 7.214, 12.715], [2.463, 3.84, 9.551], [3.101, 5.33, 9.832], [0.199, 6.823, 6.123], [8.494, 9.266, 6.695], [4.538, 7.1, 5.644], [6.724, 8.22, 5.123], [2.255, 3.215, 11.068], [9.222, 2.502, 17.073], [7.877, 6.436, 6.757], [0.592, 8.653, 8.689], [0.953, 3.762, 8.898], [10.077, 9.801, 9.172], [9.036, 0.443, 9.68], [0.538, 7.01, 11.32], [3.304, 6.8, 16.5], [7.638, 0.006, 8.933], [5.379, 7.669, 12.161], [3.054, 9.673, 11.615], [3.407, 5.007, 6.624], [8.854, 4.558, 8.552], [1.153, 5.549, 11.508], [5.357, 8.448, 6.062], [7.185, 0.72, 15.905], [4.016, 9.436, 6.404], [5.023, 1.328, 14.411], [8.147, 7.855, 5.913], [7.968, 3.675, 6.293], [6.979, 1.038, 6.585], [7.304, 10.127, 7.406], [8.666, 3.38, 12.133], [4.728, 5.387, 10.001], [4.736, 1.051, 10.767], [4.506, 4.257, 7.54], [0.11, 7.644, 7.525], [5.345, 5.358, 8.453], [5.059, 6.684, 10.858], [3.329, 9.028, 7.852], [9.567, 7.525, 5.145], [6.842, 2.643, 6.921], [7.384, 2.799, 11.229], [7.206, 0.245, 13.298], [2.078, 9.339, 14.202], [6.242, 0.294, 14.628], [5.189, 3.905, 10.523], [4.014, 7.741, 13.044], [7.227, 5.188, 10.169], [1.726, 4.241, 12.281], [9.419, 7.054, 11.42], [9.088, 2.083, 13.004], [10.368, 3.51, 23.875], [3.139, 9.155, 18.79], [0.136, 5.093, 16.386], [10.366, 10.2, 22.349], [5.116, 9.082, 22.062], [7.863, 6.752, 16.108], [5.157, 6.062, 19.766], [5.116, 6.36, 21.863], [5.117, 3.83, 22.053], [6.864, 3.51, 23.872], [1.477, 3.346, 18.633], [8.616, 9.085, 22.057], [5.239, 0.991, 19.604], [6.866, 4.948, 22.343], [10.369, 6.316, 23.815], [10.364, 1.066, 23.826], [3.709, 7.531, 19.776], [1.615, 9.08, 22.058], [10.419, 5.451, 19.944], [3.31, 4.987, 20.2], [1.615, 7.608, 23.446], [3.291, 10.489, 20.3], [3.359, 3.833, 18.052], [8.617, 3.835, 22.061], [10.414, 10.447, 20.153], [6.67, 3.732, 16.11], [9.808, 7.051, 14.127], [6.559, 5.468, 16.916], [5.124, 1.109, 21.866], [8.616, 6.362, 21.86], [3.363, 8.756, 23.877], [9.163, 7.856, 18.745], [10.026, 2.436, 19.695], [1.276, 7.91, 12.459], [10.048, 3.866, 18.077], [1.616, 2.361, 23.451], [8.426, 6.315, 19.653], [5.116, 7.609, 23.449], [2.633, 5.878, 17.794], [8.795, 10.422, 18.046], [10.368, 4.946, 22.343], [3.367, 6.313, 23.819], [1.621, 6.357, 21.861], [10.364, 8.757, 23.874], [3.366, 10.194, 22.348], [10.39, 9.277, 18.15], [6.866, 6.316, 23.818], [6.867, 8.758, 23.875], [8.617, 1.115, 21.866], [1.463, 1.476, 19.692], [1.618, 3.828, 22.057], [8.366, 4.984, 18.178], [3.368, 3.507, 23.874], [3.367, 4.946, 22.344], [8.615, 7.612, 23.445], [5.118, 2.362, 23.448], [3.369, 1.065, 23.818], [8.545, 1.028, 19.637], [1.612, 1.108, 21.868], [6.866, 5.156, 20.376], [4.822, 10.191, 18.171], [6.866, 10.2, 22.35], [1.766, 4.544, 15.018], [1.638, 0.14, 18.145], [3.176, 8.354, 16.912], [8.617, 2.362, 23.452], [6.555, 6.997, 18.676], [6.852, 1.927, 18.679], [6.871, 1.068, 23.826], [1.321, 8.136, 19.129], [5.184, 4.63, 18.344], [1.799, 6.318, 19.713], [3.502, 0.076, 15.761], [4.722, 2.593, 12.498], [7.43, 2.256, 16.802], [6.885, 10.418, 20.289], [2.858, 3.387, 16.18], [10.458, 8.414, 16.251], [0.247, 8.74, 14.345], [3.01, 4.436, 13.265], [9.66, 6.648, 15.95], [5.591, 9.405, 15.101], [0.662, 3.857, 13.453], [6.899, 8.968, 17.098], [3.635, 2.202, 19.179], [9.763, 10.067, 13.65], [7.479, 7.439, 9.925], [4.841, 6.362, 16.321], [8.48, 6.435, 12.955], [2.376, 6.406, 15.243]]}, "structure_after_r2SCAN": {"cell_angstrom": [10.5, 10.5, 29.0], "elements": "O O O O O O Si Si O Si Si O Si Si O O O Si O O O O O Si O Si O O O O O O Si O O Si Si Si O Si O O O O Si O O O Si O O Si Si Si O Si O O O Si O Si O O O Si O O O Si O O O Hf O Hf O O Hf O O O O O Hf Hf O O O O O O Hf O Hf O O O O Hf O O O O O O Hf Hf Hf Hf O O Hf O O O Hf Hf O O O Hf O O O Hf Hf Hf O Hf O O O Hf Hf O O Hf O O O O O Hf Sr Sr Ga O O O Ga O Ga O O Sr O O Sr O Ga O", "tags": "010010110101110000001111100001100101110110010101000011100010001111111111211221122212122212112112111122211112121122222122212122222121121112112111111111111111111111", "positions_angstrom": [[6.141, 8.973, 7.419], [8.309, 4.64, 13.022], [9.391, 1.949, 9.178], [10.166, 5.298, 6.372], [0.975, 7.656, 9.883], [6.963, 2.756, 8.531], [9.894, 3.51, 9.364], [8.774, 0.482, 12.852], [1.742, 6.793, 5.6], [4.415, 10.058, 10.686], [8.683, 5.002, 6.979], [9.776, 3.743, 10.954], [6.771, 3.669, 9.98], [2.708, 8.68, 12.81], [5.403, 3.307, 6.573], [3.148, 7.397, 7.777], [1.824, 9.548, 8.102], [3.17, 6.574, 6.373], [3.683, 3.306, 8.551], [4.172, 9.455, 9.168], [5.614, 9.057, 11.29], [8.894, 0.187, 11.237], [6.846, 7.22, 12.649], [2.459, 3.838, 9.535], [3.096, 5.328, 9.819], [0.199, 6.823, 6.123], [8.494, 9.266, 6.695], [4.538, 7.1, 5.644], [6.724, 8.22, 5.123], [2.253, 3.196, 11.034], [9.337, 2.375, 16.98], [7.877, 6.436, 6.757], [0.592, 8.653, 8.689], [0.948, 3.767, 8.883], [10.077, 9.801, 9.172], [9.04, 0.444, 9.679], [0.557, 6.999, 11.3], [3.423, 6.678, 16.416], [7.638, 0.006, 8.933], [5.399, 7.675, 12.135], [3.082, 9.69, 11.61], [3.407, 5.007, 6.624], [8.854, 4.558, 8.552], [1.171, 5.542, 11.523], [5.357, 8.448, 6.062], [7.231, 0.601, 15.85], [4.016, 9.436, 6.404], [5.054, 1.24, 14.39], [8.147, 7.855, 5.913], [7.968, 3.675, 6.293], [6.979, 1.038, 6.585], [7.304, 10.127, 7.406], [8.675, 3.368, 12.127], [4.721, 5.384, 9.996], [4.759, 1.066, 10.768], [4.506, 4.257, 7.54], [0.11, 7.644, 7.525], [5.345, 5.358, 8.453], [5.068, 6.684, 10.839], [3.329, 9.028, 7.852], [9.567, 7.525, 5.145], [6.842, 2.643, 6.921], [7.387, 2.799, 11.226], [7.238, 0.19, 13.249], [2.114, 9.321, 14.185], [6.274, 0.202, 14.578], [5.193, 3.907, 10.52], [4.029, 7.731, 13.007], [7.234, 5.184, 10.159], [1.767, 4.216, 12.253], [9.438, 7.046, 11.38], [9.084, 2.075, 13.011], [10.493, 3.344, 23.78], [3.258, 8.99, 18.717], [0.243, 4.994, 16.321], [10.491, 10.035, 22.254], [5.242, 8.917, 21.967], [7.978, 6.623, 16.024], [5.278, 5.909, 19.671], [5.241, 6.195, 21.768], [5.242, 3.665, 21.958], [6.99, 3.346, 23.777], [1.606, 3.198, 18.558], [8.741, 8.92, 21.962], [5.366, 0.828, 19.52], [6.991, 4.784, 22.248], [10.494, 6.151, 23.72], [10.489, 0.902, 23.731], [3.818, 7.376, 19.711], [1.74, 8.915, 21.963], [10.535, 5.293, 19.842], [3.436, 4.821, 20.095], [1.741, 7.443, 23.351], [3.409, 10.349, 20.207], [3.481, 3.689, 17.964], [8.742, 3.67, 21.966], [10.534, 10.286, 20.051], [6.786, 3.599, 16.018], [9.869, 7.015, 14.058], [6.675, 5.331, 16.826], [5.249, 0.944, 21.77], [8.741, 6.197, 21.765], [3.488, 8.591, 23.782], [9.273, 7.715, 18.671], [10.145, 2.282, 19.599], [1.296, 7.93, 12.416], [10.167, 3.721, 18.002], [1.741, 2.196, 23.356], [8.539, 6.158, 19.562], [5.241, 7.444, 23.354], [2.769, 5.743, 17.702], [8.918, 10.292, 17.94], [10.494, 4.782, 22.248], [3.492, 6.148, 23.724], [1.746, 6.192, 21.766], [10.49, 8.592, 23.778], [3.491, 10.029, 22.253], [10.501, 9.135, 18.089], [6.991, 6.152, 23.722], [6.992, 8.593, 23.78], [8.742, 0.95, 21.77], [1.594, 1.324, 19.594], [1.743, 3.663, 21.962], [8.479, 4.829, 18.091], [3.493, 3.342, 23.779], [3.492, 4.781, 22.249], [8.741, 7.447, 23.35], [5.243, 2.198, 23.352], [3.494, 0.9, 23.723], [8.663, 0.876, 19.544], [1.738, 0.943, 21.773], [6.979, 4.997, 20.278], [4.951, 10.02, 18.105], [6.992, 10.035, 22.255], [1.85, 4.453, 14.978], [1.767, -0.004, 18.051], [3.297, 8.228, 16.836], [8.742, 2.197, 23.357], [6.675, 6.846, 18.585], [6.971, 1.789, 18.604], [6.996, 0.902, 23.731], [1.441, 7.972, 19.037], [5.304, 4.496, 18.238], [1.919, 6.164, 19.625], [3.549, 0.014, 15.763], [4.801, 2.601, 12.53], [7.545, 2.13, 16.731], [7.014, 10.256, 20.191], [2.957, 3.264, 16.087], [10.562, 8.305, 16.183], [0.292, 8.704, 14.299], [3.075, 4.405, 13.205], [9.774, 6.545, 15.872], [5.635, 9.3, 15.013], [0.733, 3.777, 13.424], [7.005, 8.837, 16.992], [3.783, 2.038, 19.032], [9.806, 10.068, 13.659], [7.47, 7.445, 9.91], [4.959, 6.238, 16.216], [8.506, 6.429, 12.914], [2.468, 6.313, 15.168]]}, "run_times": ["melt and quench of 2 cells with the learned potential PET-MAD, 64 runs (162 atoms): 2,303 to 5,479 s each on 4 vCPUs (AMD EPYC, Intel Xeon).", "r²SCAN relaxation, 128 runs (162 atoms): 106 to 926 s each on 16 vCPUs (AMD EPYC, Intel Xeon).", "HSE06 single point, 4 runs (162 atoms): 407 to 569 s each on 16 vCPUs (AMD EPYC)."]}